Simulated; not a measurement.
{"material": "amorphous SiO₂/largely crystalline HfO₂ with an oxide layer of 75% Mo and 25% In", "family": "dipole layers between amorphous silica and largely crystalline hafnia", "design": {"dopant": "Mo", "codopant": "In", "share": 25}, "added_cations_1e14_per_cm2": {"In": 1.81, "Mo": 5.44}, "method": "Learned potentials made this structure. NEP89 quenched the two films, and PET-MAD relaxed them, and then, with every mass set to 25 u, melted the middle of the stack at 5000 K, held it at 3200 K for 4.5 ps, cooled it to 1400 K in 9 ps and then to 100 K, and relaxed it. r²SCAN at 500 eV (PAW, Γ point, dipole correction) then relaxed it for up to 12 steps, towards 0.12 eV/Å. Atoms tagged 0 stayed where the potentials put them, and those tagged 2 moved as one body. The undoped stacks' and crystalline oxides' values were calculated beforehand in the DFT code, with the same PAW files. A threshold shift is the vacuum step of a blank, which is the same stack with a layer of HfO₂, less this stack's.", "check_against_measurements": "This method missed its check: for six elements, differences between mean shifts were 0.32 V off, where 0.25 was allowed and predicting no change gives 0.44. That supports a large change's direction, and not its size. The other quantities are unchecked. No measured shift was compared for In. No measured shift was compared for Mo.", "limits": "There is no silicon channel, gate metal or fixed charge, and the layer was put at the interface by hand. The potentials have no explicit long-range electrostatics. PET-MAD's energies favour large dipoles more than r²SCAN's do, so it probably exaggerates differences between layers. The slab's free faces can set its gap. The melt's height is fixed by an assumed volume for each oxide, which the added thickness mostly repeats.", "note": "This is one small glass. Its step scatters from glass to glass by 0.6 to 1.2 V, depending on the layer, so only the mean of many is a prediction. A state's shares are as the DFT code divides it among the atoms, and another division would give other shares.", "zero_of_the_shifts": "The blank only adds HfO₂ to HfO₂, which should shift nothing, yet its vacuum step lies 0.26 ± 0.05 V from that of the stack with no layer, for an unknown cause. So the zero of these shifts is unsure by about that much, and those from the blank were mostly more negative than the measured ones.", "threshold_shift_of_all_cells_V": {"mean": -0.289, "standard_error": 0.073, "cells": 125, "mean_from_the_stack_with_no_layer": -0.028}, "r2SCAN": {"vacuum_step_hafnia_less_silica_eV": -0.476, "slab_gap_eV": 2.051, "highest_filled_state_shares": {"O": 0.93, "Si": 0.0, "Hf": 0.07, "Mo": 0.0, "In": 0.0}, "lowest_empty_state_shares": {"O": 0.39, "Si": 0.0, "Hf": 0.02, "Mo": 0.56, "In": 0.02}, "threshold_shift_V": -1.468, "largest_force_left_eV_per_angstrom": 0.091, "dopants": {"In": {"effective_coordination_number": 4.31, "oxygen_bond_angstrom": 2.069, "share_of_its_oxygens_on_Si": 0.44, "share_of_its_oxygens_on_Hf": 0.56}, "Mo": {"effective_coordination_number": 4.0, "oxygen_bond_angstrom": 1.786, "share_of_its_oxygens_on_Si": 0.08, "share_of_its_oxygens_on_Hf": 0.58}}, "Si_O_Si_bridges": 45, "oxygens_on_one_Si": 6, "O_O_bonds": 0}, "structure_from_the_learned_potentials": {"cell_angstrom": [10.5, 10.5, 31.0], "elements": "O O O O O Si Si O Si Si Si Si O O O O O O Si O O O Si O Si Si O Si Si O O O O O O Si O O O O Si O O O O Si Si Si O O O Si Si Si O O O O O O O Si O O O Si O O Si Si O O Hf Hf O Hf Hf O Hf O O O O O Hf O O O O Hf O O Hf Hf Hf Hf Hf O Hf O O Hf Hf O O O O O O O O Hf O O Hf O Hf O O O O O Hf O O Hf O O O O O Hf O O O O Hf O Hf O O O Hf O Mo O O O O O O Mo Mo O O O O O O O O Mo In O O O Mo O In O Mo O O", "tags": "11100010101011010011110001001100010111001110101101010011110111000111000021212112221112111112212111112221211122222222222121111112212221112112122211111111111111111111111111111", "positions_angstrom": [[8.21, 0.535, 10.557], [1.528, 7.764, 10.1], [9.958, 9.161, 10.31], [3.056, 2.138, 5.588], [9.836, 2.84, 7.881], [6.588, 8.017, 8.838], [9.247, 7.397, 13.278], [6.633, 6.939, 7.633], [3.018, 8.253, 9.654], [5.746, 5.693, 7.145], [7.2, 3.578, 12.427], [9.728, 3.36, 6.326], [10.291, 8.606, 12.91], [1.902, 0.909, 13.548], [7.892, 8.933, 8.683], [1.742, 9.642, 11.614], [4.562, 0.267, 6.755], [6.863, 2.815, 7.821], [6.689, 6.63, 11.712], [9.939, 1.1, 12.497], [5.982, 2.484, 12.515], [6.447, 7.204, 10.219], [1.737, 2.535, 6.422], [1.404, 1.349, 7.498], [3.181, 6.99, 7.001], [0.958, 6.171, 10.273], [0.522, 5.616, 8.83], [4.098, 9.515, 7.622], [0.46, 8.538, 11.408], [3.907, 9.56, 13.138], [2.936, 9.624, 8.774], [5.341, 8.984, 8.511], [10.031, 4.957, 6.452], [6.855, 3.298, 16.549], [1.696, 6.51, 6.6], [9.267, 1.655, 11.125], [3.947, 8.162, 10.942], [1.848, 5.672, 16.022], [3.284, 7.019, 8.636], [5.412, 4.876, 8.507], [2.792, 0.065, 12.472], [0.044, 1.81, 10.072], [6.637, 5.001, 11.824], [1.871, 3.975, 7.19], [3.726, 3.664, 12.037], [6.883, 3.196, 6.226], [2.224, 4.196, 12.231], [0.623, 1.886, 13.276], [3.531, 8.483, 6.499], [1.13, 3.015, 12.218], [0.426, 2.668, 5.466], [4.157, 8.069, 12.549], [5.512, 3.273, 8.621], [0.095, 1.511, 8.453], [9.748, 6.151, 14.085], [8.128, 7.118, 12.151], [1.999, 5.161, 10.941], [7.67, 3.819, 13.976], [6.562, 4.777, 6.096], [3.737, 1.097, 11.599], [8.415, 3.004, 11.493], [8.838, 9.95, 9.499], [9.449, 0.382, 8.356], [4.343, 6.039, 6.421], [8.344, 2.953, 5.618], [4.664, 2.44, 11.562], [5.332, 2.719, 10.109], [5.584, 7.321, 12.714], [0.892, 5.282, 7.292], [4.426, 1.811, 6.379], [4.299, 2.592, 7.802], [5.72, 2.302, 5.531], [7.419, 1.784, 25.104], [7.857, 0.393, 18.775], [2.166, 0.641, 25.524], [0.598, 2.747, 21.358], [3.918, 1.791, 25.104], [7.614, 8.774, 19.299], [0.08, 7.663, 21.548], [2.163, 5.894, 25.532], [0.416, 3.044, 23.525], [9.166, 8.334, 25.473], [5.415, 9.491, 21.881], [9.289, 9.3, 21.931], [7.391, 5.467, 21.093], [5.671, 0.64, 25.527], [8.079, 0.733, 14.747], [2.526, 9.559, 21.924], [9.461, 1.676, 21.732], [7.398, 8.769, 21.328], [7.197, 6.598, 16.194], [0.414, 5.57, 23.717], [3.914, 7.044, 25.101], [3.984, 3.512, 21.186], [9.167, 9.702, 23.995], [7.614, 7.189, 17.969], [3.8, 0.327, 21.049], [5.17, 1.788, 21.41], [8.923, 3.61, 18.471], [7.394, 0.292, 20.721], [9.164, 5.892, 25.534], [0.415, 1.787, 25.104], [5.667, 9.705, 23.998], [9.904, 10.343, 18.46], [5.666, 5.896, 25.531], [0.393, 5.922, 20.256], [8.791, 1.776, 17.429], [2.06, 4.276, 21.925], [7.418, 0.319, 23.706], [5.665, 3.083, 25.478], [9.167, 3.079, 25.487], [2.165, 9.708, 23.995], [2.163, 8.336, 25.467], [0.415, 8.296, 23.514], [7.417, 7.041, 25.104], [0.415, 0.322, 23.709], [9.166, 4.451, 24.012], [7.425, 3.042, 23.525], [5.662, 8.337, 25.473], [6.088, 7.093, 21.276], [3.917, 8.296, 23.515], [5.474, 7.322, 18.186], [8.457, 2.57, 15.633], [4.511, 5.001, 14.805], [10.442, 3.21, 19.54], [7.561, 2.142, 21.583], [3.806, 7.331, 16.058], [7.421, 8.291, 23.517], [3.915, 5.569, 23.718], [3.946, 2.493, 16.688], [3.919, 0.322, 23.711], [5.666, 4.457, 24.009], [2.168, 3.082, 25.479], [10.233, 9.66, 15.86], [8.803, 4.239, 21.828], [7.664, 2.57, 19.636], [0.414, 7.043, 25.101], [5.877, 4.272, 21.864], [4.067, 7.709, 21.53], [9.165, 0.636, 25.525], [8.676, 6.986, 21.349], [7.418, 5.568, 23.717], [2.163, 4.455, 24.008], [3.918, 3.044, 23.522], [0.303, 8.859, 18.167], [0.668, 8.563, 19.861], [10.46, 2.618, 14.572], [7.671, 9.389, 16.916], [4.94, 3.435, 19.218], [2.006, 4.861, 13.683], [6.152, 0.942, 17.934], [8.578, 9.653, 15.423], [3.171, 6.149, 14.942], [10.484, 6.798, 11.382], [9.461, 4.165, 16.526], [2.417, 1.818, 21.292], [3.061, 7.153, 13.339], [2.107, 7.042, 21.579], [8.237, 8.297, 14.314], [2.487, 4.028, 19.529], [2.606, 6.736, 18.634], [3.975, 8.25, 18.001], [6.467, 4.931, 15.447], [1.918, 8.973, 17.479], [7.836, 5.437, 19.05], [4.44, 9.619, 17.164], [4.701, 2.036, 18.135], [9.681, 7.526, 17.658], [0.281, 4.712, 15.01], [3.964, 5.711, 20.8], [2.171, 5.692, 20.032], [3.604, 0.974, 19.08], [3.915, 8.863, 19.774]]}, "structure_after_r2SCAN": {"cell_angstrom": [10.5, 10.5, 31.0], "elements": "O O O O O Si Si O Si Si Si Si O O O O O O Si O O O Si O Si Si O Si Si O O O O O O Si O O O O Si O O O O Si Si Si O O O Si Si Si O O O O O O O Si O O O Si O O Si Si O O Hf Hf O Hf Hf O Hf O O O O O Hf O O O O Hf O O Hf Hf Hf Hf Hf O Hf O O Hf Hf O O O O O O O O Hf O O Hf O Hf O O O O O Hf O O Hf O O O O O Hf O O O O Hf O Hf O O O Hf O Mo O O O O O O Mo Mo O O O O O O O O Mo In O O O Mo O In O Mo O O", "tags": "11100010101011010011110001001100010111001110101101010011110111000111000021212112221112111112212111112221211122222222222121111112212221112112122211111111111111111111111111111", "positions_angstrom": [[8.22, 0.564, 10.566], [1.529, 7.779, 10.1], [9.966, 9.206, 10.32], [3.056, 2.138, 5.588], [9.836, 2.84, 7.881], [6.588, 8.017, 8.838], [9.303, 7.452, 13.344], [6.633, 6.939, 7.633], [3.024, 8.254, 9.663], [5.746, 5.693, 7.145], [7.267, 3.629, 12.48], [9.728, 3.36, 6.326], [10.397, 8.598, 12.919], [1.936, 0.946, 13.521], [7.892, 8.933, 8.683], [1.782, 9.677, 11.572], [4.562, 0.267, 6.755], [6.863, 2.815, 7.821], [6.752, 6.694, 11.748], [9.982, 1.172, 12.499], [6.027, 2.555, 12.525], [6.499, 7.227, 10.235], [1.737, 2.535, 6.422], [1.404, 1.349, 7.498], [3.181, 6.99, 7.001], [0.946, 6.183, 10.273], [0.522, 5.616, 8.83], [4.098, 9.515, 7.622], [0.48, 8.56, 11.389], [3.953, 9.625, 13.084], [2.936, 9.624, 8.774], [5.341, 8.984, 8.511], [10.031, 4.957, 6.452], [7.087, 3.368, 16.652], [1.696, 6.51, 6.6], [9.281, 1.688, 11.13], [3.944, 8.121, 10.954], [2.019, 5.748, 16.072], [3.284, 7.019, 8.636], [5.412, 4.876, 8.507], [2.82, 0.117, 12.436], [0.052, 1.827, 10.065], [6.733, 5.071, 11.886], [1.871, 3.975, 7.19], [3.794, 3.747, 11.997], [6.883, 3.196, 6.226], [2.295, 4.264, 12.247], [0.682, 1.957, 13.261], [3.531, 8.483, 6.499], [1.202, 3.08, 12.204], [0.426, 2.668, 5.466], [4.196, 8.116, 12.562], [5.512, 3.273, 8.621], [0.095, 1.511, 8.453], [9.799, 6.154, 14.074], [8.151, 7.254, 12.23], [2.022, 5.236, 10.967], [7.76, 3.828, 14.022], [6.562, 4.777, 6.096], [3.766, 1.168, 11.591], [8.445, 3.046, 11.495], [8.828, 9.965, 9.508], [9.449, 0.382, 8.356], [4.343, 6.039, 6.421], [8.344, 2.953, 5.618], [4.713, 2.496, 11.571], [5.368, 2.729, 10.107], [5.628, 7.39, 12.717], [0.892, 5.282, 7.292], [4.426, 1.811, 6.379], [4.299, 2.592, 7.802], [5.72, 2.302, 5.531], [7.85, 1.797, 25.237], [8.219, 0.428, 18.894], [2.597, 0.653, 25.656], [1.007, 2.812, 21.468], [4.349, 1.804, 25.236], [7.98, 8.783, 19.422], [0.511, 7.7, 21.677], [2.594, 5.907, 25.664], [0.847, 3.057, 23.658], [9.597, 8.347, 25.606], [5.831, 9.506, 22.003], [9.721, 9.331, 22.058], [7.832, 5.499, 21.252], [6.102, 0.653, 25.66], [8.348, 0.789, 14.879], [2.93, 9.577, 22.059], [9.895, 1.727, 21.843], [7.824, 8.798, 21.456], [7.498, 6.573, 16.334], [0.844, 5.582, 23.85], [4.345, 7.057, 25.234], [4.409, 3.529, 21.332], [9.598, 9.714, 24.127], [7.943, 7.185, 18.101], [4.192, 0.349, 21.201], [5.585, 1.797, 21.535], [9.293, 3.646, 18.589], [7.827, 0.312, 20.854], [9.595, 5.905, 25.667], [0.846, 1.8, 25.237], [6.098, 9.718, 24.131], [10.26, 10.4, 18.537], [6.097, 5.909, 25.663], [0.801, 5.935, 20.411], [9.076, 1.839, 17.512], [2.48, 4.327, 22.058], [7.85, 0.332, 23.839], [6.096, 3.095, 25.611], [9.598, 3.092, 25.619], [2.596, 9.721, 24.128], [2.594, 8.348, 25.6], [0.846, 8.308, 23.647], [7.848, 7.054, 25.236], [0.846, 0.335, 23.841], [9.597, 4.464, 24.144], [7.856, 3.055, 23.658], [6.093, 8.349, 25.606], [6.51, 7.103, 21.414], [4.348, 8.309, 23.648], [5.817, 7.342, 18.291], [8.666, 2.636, 15.743], [4.683, 5.056, 14.866], [10.817, 3.221, 19.624], [7.981, 2.156, 21.714], [4.08, 7.365, 16.138], [7.852, 8.304, 23.65], [4.346, 5.581, 23.851], [4.274, 2.46, 16.818], [4.35, 0.335, 23.844], [6.097, 4.469, 24.142], [2.599, 3.094, 25.611], [10.504, 9.655, 15.922], [9.255, 4.272, 21.967], [8.069, 2.59, 19.766], [0.845, 7.056, 25.233], [6.318, 4.272, 21.988], [4.498, 7.713, 21.672], [9.596, 0.648, 25.657], [9.107, 7.023, 21.475], [7.849, 5.581, 23.85], [2.594, 4.468, 24.14], [4.349, 3.057, 23.654], [0.623, 8.887, 18.251], [0.998, 8.571, 19.938], [10.579, 2.706, 14.568], [7.969, 9.441, 17.052], [5.261, 3.406, 19.354], [2.135, 4.918, 13.71], [6.486, 0.954, 18.1], [8.835, 9.704, 15.541], [3.365, 6.232, 15.037], [10.432, 6.821, 11.32], [9.728, 4.216, 16.608], [2.844, 1.875, 21.435], [3.155, 7.236, 13.452], [2.534, 7.064, 21.69], [8.398, 8.368, 14.428], [2.828, 4.03, 19.672], [2.998, 6.738, 18.73], [4.301, 8.252, 18.15], [6.64, 4.976, 15.54], [2.238, 8.969, 17.574], [8.232, 5.46, 19.197], [4.734, 9.625, 17.291], [5.005, 2.004, 18.277], [9.997, 7.56, 17.745], [0.44, 4.808, 15.036], [4.375, 5.719, 20.906], [2.574, 5.7, 20.162], [3.913, 0.94, 19.216], [4.296, 8.863, 19.91]]}, "run_times": ["melt and quench of 2 cells with the learned potential PET-MAD, 64 runs (173 atoms): 3,303 to 6,552 s each on 4 vCPUs (AMD EPYC).", "r²SCAN relaxation, 128 runs (173 atoms): 122 to 1,024 s each on 16 vCPUs (AMD EPYC, Intel Xeon).", "HSE06 single point, 3 runs (173 atoms): 577 to 1,211 s each on 16 vCPUs (AMD EPYC, Intel Xeon)."]}